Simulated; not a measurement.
{"formula": "Al7BN8", "space_group": "Cm", "property": "point defect", "of": {"defect": "Cr on Al's site", "site": ["Al", "4b", 0.3422, 0.2446, 0.1726]}, "method": {"name": "DD-RSH-CAM supercell at one k-point, with the atoms relaxed from where r²SCAN left them after a search in PBEsol, and corrected for its size, with r²SCAN's changes of energy in a larger supercell of 240 atoms", "program": "VASP 6.6.1, with our DFT code for the band gap and the permittivities, and pydefect 0.10.1 for the correction", "known_error": "Only four levels of V to Ni in semiconductors were checked, which were 0.5 eV from measured ones on average and up to 1.2; those tests had no larger supercell and no relaxation in the hybrid. This method failed a later check on 3d metals on a host atom's site, though it would have passed without the cases in Ge. It missed 4 of 13 measured levels, and we allowed at most a fifth. With each missed one put at a band edge, it was off by 27% of the gap on average, and a guess of mid-gap by 28%. That leaves out 32 more, which it hadn't settled or hadn't been run for. Of the 8 in hosts other than Ge it missed 1, and was off by 19%, against that guess's 23%."}, "notes": ["Only the nearest neighbours are listed, so longer bonds may be left out. An element's sites are numbered in the order in which the structure lists them.", "The remaining notes are on the crystal's structure and ground state.", "The gap in r²SCAN is typically 20 to 30% too narrow, by our tests."], "caution": "Some of these results are doubtful; see the notes after them.", "structure": {"cell": {"a": 9.765, "b": 6.091, "c": 7.182, "beta": 132.7}, "sites": [["Al", "2a", 0, 0, 0], ["Al", "2a", 0.0951, 0, 0.6771], ["Al", "2a", 0.5158, 0, 0.004], ["Al", "4b", 0.2637, 0.2519, 0.5113], ["Al", "4b", 0.3422, 0.2446, 0.1726], ["B", "2a", 0.5887, 0, 0.6741], ["N", "2a", 0.3235, 0, 0.0039], ["N", "2a", 0.4203, 0, 0.6709], ["N", "2a", 0.7938, 0, 0.9766], ["N", "2a", 0.9055, 0, 0.6749], ["N", "4b", 0.0727, 0.2707, 0.5221], ["N", "4b", 0.1504, 0.2458, 0.1743]], "relaxed_in": "r²SCAN", "starting_structure": "an ordered model of a disordered alloy, made by putting other elements into a structure from the Materials Project or the Crystallography Open Database and relaxing it with the learned potential PET-OMat"}, "values": {"host_band_gap_eV": 5.96, "stable_charges": [3, 2, 1, 0, -1, -2, -3], "transition_levels": [{"charges": "+3/+2", "above_valence_band_eV": 0.04, "below_conduction_band_eV": 5.92}, {"charges": "+2/+1", "above_valence_band_eV": 0.98, "below_conduction_band_eV": 4.98}, {"charges": "+1/0", "above_valence_band_eV": 2.1, "below_conduction_band_eV": 3.86}, {"charges": "0/-1", "above_valence_band_eV": 3.83, "below_conduction_band_eV": 2.14}, {"charges": "-1/-2", "above_valence_band_eV": 5.24, "below_conduction_band_eV": 0.72}, {"charges": "-2/-3", "above_valence_band_eV": 5.77, "below_conduction_band_eV": 0.19}], "capture_of_a_carrier": {"charge_before": -1, "captures": "hole", "zero_phonon_line_eV": 3.83, "relaxation_energy_eV": 0.91, "mean_phonon_energy_meV": 86, "huang_rhys_factor": 10.6, "classical_barrier_to_nonradiative_capture_eV": 2.32, "emission_peak_if_radiative_eV": 2.91, "emission_width_at_300_K_eV": 0.69}}, "ground_state": {"method": "r²SCAN", "program": "our DFT code", "energy_above_hull_meV_per_atom": 136, "magnetic_order": "none"}, "notes_on_the_results": {"notes": ["Charges from +3 to −3 were calculated, in a supercell of 96 atoms whose images lie 9.8 Å apart. There, at one mean-value k-point, away from Γ, VASP relaxed 146 defect structures with PBEsol, and then, with r²SCAN, the best at each charge that the defect held. A relaxation stops, often at its first step in the second functional, once it is predicted to gain under 4 meV more in the first or 8 meV in the second, and that gain is counted. One that runs out of steps may have up to 50 meV left. The size correction (after Kumagai and Oba) uses a static permittivity of 8.9 to 9.6 by axis. Each of three sites of Al had its own search through the charges. The numbers here are for the site Al5, on which the defect costs least in r²SCAN, to within 0.05 eV, at a charge of 0. Of the five sites that Al has, only three were calculated.", "VASP then relaxed the perfect cell and seven of the defect's structures in DD-RSH-CAM, on the same lattice. The perfect cell's atoms moved by up to 0.01 Å, which gained 0.01 eV, and the defect's structures were given the same moves beforehand. The valence-band top is the perfect cell's highest level, moved by r²SCAN's step from its k-point to the true top. The gap of 5.96 eV is DD-RSH-CAM's by our DFT code on r²SCAN's structure, plus the 0.01 eV by which relaxing widened it at the cell's k-point. DD-RSH-CAM's share of exact exchange falls from 100% at short range to 23% at long range, which is the inverse of the crystal's electronic permittivity, and is half way between at 0.3 Å.", "With r²SCAN, VASP also relaxed the states that are stable or nearly so in a larger supercell, of 240 atoms whose images lie 14.4 Å apart, and corrected them likewise. That changed their energies by −0.05 eV at +3, −0.01 eV at +2, −0.01 eV at +1, −0.02 eV at 0, −0.01 eV at −1, −0.03 eV at −2 and +0.01 eV at −3. DD-RSH-CAM wasn't run in that cell, and its energies at those charges are given the same changes.", "As the Fermi level rises through the gap, the defect's charge goes from +3 to +2, then +1, then 0, then −1, then −2, then −3. (+3/+2) lies 0.04 eV above the valence-band top and 5.92 eV below the conduction-band bottom. (+2/+1) lies 0.98 eV above the valence-band top and 4.98 eV below the conduction-band bottom. (+1/0) lies 2.10 eV above the valence-band top and 3.86 eV below the conduction-band bottom. (0/−1) lies 3.83 eV above the valence-band top and 2.14 eV below the conduction-band bottom. (−1/−2) lies 5.24 eV above the valence-band top and 0.72 eV below the conduction-band bottom. (−2/−3) lies 5.77 eV above the valence-band top and 0.19 eV below the conduction-band bottom.", "Counting from the valence-band top, the study from r²SCAN's energies, in HSE06's gap of 5.1 eV, has (+3/+2) at 0.76 eV; (+2/+1) at 1.49 eV; (+1/0) at 2.59 eV; (0/−1) at 3.62 eV; (−1/−2) at 4.59 eV. That puts (+3/+2) 4.33 eV, (+2/+1) 3.60 eV, (+1/0) 2.49 eV, (0/−1) 1.47 eV and (−1/−2) 0.50 eV below HSE06's conduction-band bottom.", "At a charge of +3, it has 4 N at 1.65 to 1.78 Å, where Al had 4 N at 1.85 to 1.93 Å. At a charge of +2, with one unpaired electron and 80% of the atoms' spin on one Cr, it has 4 N at 1.72 to 1.84 Å, where Al had 4 N at 1.85 to 1.93 Å. At a charge of +1, with two unpaired electrons and 87% of the atoms' spin on one Cr, it has 4 N at 1.82 to 1.89 Å, where Al had 4 N at 1.85 to 1.93 Å. At a charge of 0, with three unpaired electrons and 96% of the atoms' spin on one Cr, it has 4 N at 1.91 to 2.01 Å, where Al had 4 N at 1.85 to 1.93 Å. At a charge of −1, with four unpaired electrons and 97% of the atoms' spin on one Cr, it has 4 N at 2.04 to 2.09 Å, where Al had 4 N at 1.85 to 1.93 Å.", "The defect's own relaxation in DD-RSH-CAM gained 0.11 eV at +3, 0.06 eV at +2, 0.03 eV at +1, 0.03 eV at 0, 0.11 eV at −1, 0.04 eV at −2 and 0.05 eV at −3.", "At a charge of −1 the defect can capture a hole from the valence-band top, which frees 3.83 eV. The atoms then move, by 1.0 amu^½ Å in mass-weighted distance, and give 0.91 eV to phonons, so the emission peaks at 2.91 eV. Of that relaxation, 0.25 eV is the correction for the cell's size, mostly for the ions' polarisation beyond it. The motion and its forces are only those within the cell. By the forces that set off that motion, the phonons' mean energy is 86 meV, and so the Huang–Rhys factor is 11. That makes the band 0.66 eV wide at half its height in the cold, and 0.69 eV at 300 K. The two states' parabolas cross 2.3 eV up, which is the classical barrier to capture without light. Any error in DD-RSH-CAM's gap passes into these energies. Stiff modes rule the phonons' mean energy, so the Huang–Rhys factor is a lower bound. This isn't the light of a transition within Cr's own d or f shells, which wasn't calculated. This hybrid's light wasn't checked against measurement.", "Where Cr has a partly filled d or f shell, its levels are less sure, since its starting structures and spins come from semilocal functionals, and a hybrid too can misplace such a shell. That near the valence-band top, and at so high a charge, (+3/+2) may not lie in the gap at all, given the error of the correction for the cell's size. That near the conduction-band bottom, and at so high a charge, (−2/−3) may not lie in the gap at all, given the error of the correction for the cell's size.", "The levels on the other sites are only for information, and are from r²SCAN's energies in the first supercell, counted from HSE06's valence-band top. On Al4 it costs 0.05 eV more in mid-gap, and has (+3/+2) at 0.71 eV; (+2/+1) at 1.55 eV; (+1/0) at 2.84 eV; (0/−1) at 3.74 eV; (−1/−2) at 4.59 eV. On Al3 it costs 0.04 eV more in mid-gap, and has (+3/+2) at 0.32 eV; (+2/+1) at 1.07 eV; (+1/0) at 2.90 eV; (0/−1) at 3.99 eV; (−1/−2) at 4.97 eV.", "In r²SCAN another spin lay about as low at a charge of −2. The hybrid may not have been run with that spin, so such a charge may be more stable than it seems here.", "In the study in r²SCAN, the last electron at a charge of −3 is bound hardly more deeply, if at all, than one that traps itself in the perfect crystal, which gains perhaps 0.32 eV with its self-interaction avoided. So it may belong or pass to the host, and that charge may not be stable.", "The functionals r²SCAN, HSE06 and DD-RSH-CAM agree that this defect can turn positive (a donor level) or negative (an acceptor level), but not on its charges: in r²SCAN and HSE06 it is stable at a charge of +3, +2, +1, 0, −1 and −2; in DD-RSH-CAM at +3, +2, +1, 0, −1, −2 and −3. A level counts here however deep it is, and needn't dope the crystal. Of the levels that can be compared, (+1/0) differs most: r²SCAN, HSE06 and DD-RSH-CAM put it 51%, 42% and 35% of the way up their gaps, and differ by 16% of the gap. These results aren't independent: each hybrid starts from r²SCAN's structures and spins and tries no other charge, and r²SCAN takes HSE06's band edges.", "Across a series of dopants on Al's site in this crystal, r²SCAN, HSE06 and DD-RSH-CAM agree on the trend of the levels that all three give as values. Among 6 dopants, 19 pairs of those levels have the same charges and lie at least 5% of the gap apart in some functional, and all three put 19 of these pairs in the same order. That leaves out any level that one of them doesn't settle, on which they may agree less. On whether a dopant can turn positive, negative, both or neither anywhere in the gap, they agree for 6 of the 6 whose stable charges all three give."]}, "run_times": {"this_property": ["Our DFT code, r²SCAN DFPT permittivity and Born charges with their ground state (16 atoms, 4×4×4 k-mesh, further k-points of its own for the field's response): 8 s on 16 vCPUs (AMD EPYC).", "Our DFT code, RPA@r²SCAN dielectric matrix at one q-point with its ground state (16 atoms, 4 k-points, 655 empty bands, 150 eV screening cutoff): 11 s on 16 vCPUs (AMD EPYC).", "Our DFT code, DD-RSH-CAM single point (16 atoms, 32 k-points): 24 s on 16 vCPUs (AMD EPYC).", "Our DFT code, r²SCAN single point (16 atoms, 4×4×4 k-mesh): 10 s on 4 vCPUs (AMD EPYC).", "Our DFT code, HSE06 single point (16 atoms, 32 k-points): 18 s on 16 vCPUs (AMD EPYC).", "Our DFT code, r²SCAN single point with band energies (16 atoms, 108 k-points, bands at 4 k-points): 11 s on 4 vCPUs (AMD EPYC).", "Our DFT code, r²SCAN DFPT Γ-point phonons, permittivity and Born charges with their ground state (16 atoms, 4×4×4 k-mesh, further k-points of its own for the field's response): 24 s on 16 vCPUs (AMD EPYC).", "pydefect, finite-size charge corrections, 164 runs: 2 to 4 s each on 4 vCPUs, summing to 6.9 min.", "Its runs, timed or not, include those on the perfect crystal, and the semilocal search for the defect's structures."]}}